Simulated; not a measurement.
{"formula": "Ra2HgSn", "space_group": "Fm-3m", "property": "refractive index and optical absorption", "method": {"name": "r²SCAN by independent particles, moved to HSE06's gap, without excitons, local fields, phonons or spin–orbit coupling", "program": "dft", "known_error": "In our tests on 54 crystals with direct gaps over 1.2 eV, it missed the refractive index measured below the gap by 3% on average, while Abbe numbers were about a quarter too high, and absorption near the edge was often only half the measured."}, "notes": ["The remaining notes are on the crystal's structure and ground state.", "Nearly all the compounds of Ra from which the hull is built are copies of like elements' compounds, so a missing competing phase is likelier than usual."], "caution": "Some of these results are doubtful; see the notes after them.", "values": {"refractive_index_at_long_wavelengths": 5.58, "electronic_permittivity": 31.1, "refractive_index_at_589_nm": 2.48, "abbe_number": null, "onset_of_direct_absorption_at_1_per_μm_eV": 0.8, "onset_above_band_gap_eV": 0.47, "onset_of_direct_absorption_at_10_per_μm_eV": 0.82, "direct_absorption_at_589_nm_per_μm": 100, "efficiency_of_an_ideal_solar_cell_0.5_μm_thick_by_direct_absorption_percent": 4.9}, "structure": {"cell": {"a": 8.677}, "sites": [["Ra", "8c", 0.25, 0.25, 0.25], ["Hg", "4a", 0, 0, 0], ["Sn", "4b", 0.5, 0.5, 0.5]], "relaxed_in": "r²SCAN", "starting_structure": "a guess, made by putting other elements into another crystal's structure, with its cell estimated from like compounds, by learned potentials and a fit to DFT's volumes"}, "ground_state": {"method": "r²SCAN", "program": "dft", "energy_above_hull_meV_per_atom": 0, "magnetic_order": "none"}, "notes_on_the_results": {"notes": ["Every transition is moved up by 0.08 eV, which makes the least direct gap 0.80 eV, as in HSE06. The band gap in HSE06 is 0.33 eV, and without phonons nothing is absorbed between the two.", "The transition across r²SCAN's least direct gap, at L, is allowed: its Kane energy 2|p|²/m is 6.02 eV, as a mean over polarisations. That is summed over the 2 transitions within about 0.03 eV of the lowest.", "Up to 8 eV, the mean ε₂, smoothed by 0.1 eV, has peaks of 48 at 1.0 eV, 5.2 at 4.9 eV and 4.3 at 5.7 eV.", "Light of 589 nm lies above the direct gap, so the index there is the real part of a complex one, which we haven't tested and which can change fast with the wavelength. The index doesn't rise from 656 nm to 486, where it is 3.46 and 1.02, so it has no Abbe number.", "Sunlight (AM1.5G) offers 68.3 mA/cm² above the band gap of 0.33 eV, of which a film 500 nm thick on a mirror, with no reflection at its front, absorbs 54.3 by direct transitions. With only the radiative loss of a perfect absorber with that gap, a film's efficiency would be 4.9%.", "Spin–orbit coupling, which is left out, narrows the least direct gap by 0.12 eV, and may move the onsets by as much. A solar cell's efficiency could be far from this one.", "The onsets share the error of HSE06's gap. In our tests on 27 semiconductors to which it gave under 1 eV, HSE06 missed the measured gap by 0.2 eV on average.", "The remaining notes are on the crystal's structure and ground state.", "In r²SCAN, a gap as narrow as this crystal's is often half the real one, or less."]}, "run_times": {"this_property": ["HSE06 single point with band energies, 3 runs (4 atoms, 5×5×5 k-mesh): from 20 s (bands at 8 k-points) to 30 s (bands at 6 k-points) on 16 vCPUs (Intel Xeon), summing to 75 s.", "r²SCAN single point with independent-particle optics, 2 runs (4 atoms, 6×6×6 k-mesh): 18 s (1 k-point for the optics, 18 empty bands) and 3.4 min (38 empty bands, k·p interpolation between the k-points) on 4 vCPUs (Intel Xeon).", "Together these used 35 vCPU-minutes."]}}